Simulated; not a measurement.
{"formula": "CsTl2In3F12", "space_group": "R-3m", "property": "Bader charges", "method": {"name": "r²SCAN, with Bader's analysis of the density", "program": "our DFT code", "known_error": "In our tests on over 100 crystals, our DFT code's and VASP's mean charges of an element differed by 0.01 e in the median, and by about 0.3 e at most, in perchlorates, where our DFT code's match a calculation with all the electrons."}, "notes": ["A Bader charge is not an oxidation state: in a salt it's usually smaller, and in an alloy it also counts how the atoms share the space.", "Our own script averages the atoms' charges, and gives any maximum of the density on a bond between two like atoms of a non-metal or metalloid to those atoms.", "The values leave out spin–orbit coupling.", "The remaining notes are on the crystal's structure and ground state.", "Without spin–orbit coupling, the gap in r²SCAN of a halide of Tl or Pb is typically about 10% too narrow."], "values": {"mean_charges_e": {"Cs": 0.93, "Tl": 0.89, "In": 2.21, "F": -0.78}, "mean_basin_volumes_Å3": {"Cs": 32.8, "Tl": 38.4, "In": 11.2, "F": 17.1}}, "structure": {"cell": {"a": 7.973, "c": 19.254}, "sites": [["Cs", "3a", 0, 0, 0], ["Tl", "6c", 0, 0, 0.3585], ["In", "9d", 0.5, 0, 0.5], ["F", "18h", 0.1232, 0.8768, 0.1448], ["F", "18h", 0.1327, 0.8673, 0.7307]], "relaxed_in": "r²SCAN", "starting_structure": "a calculated one from the Alexandria database"}, "ground_state": {"method": "r²SCAN", "program": "our DFT code", "energy_above_hull_meV_per_atom": 19, "magnetic_order": "none"}, "run_times": {"this_property": ["Our DFT code, r²SCAN single point with Bader charges (18 atoms, 5×5×5 k-mesh): 31 s on 4 vCPUs (Intel Xeon)."]}}